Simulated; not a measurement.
{"formula": "Na5AtBr4", "space_group": "C2/m", "property": "refractive index and optical absorption", "method": {"name": "r²SCAN with spin–orbit coupling, by independent particles, with the shift that would give HSE06's gap without the coupling, and without excitons, local fields or phonons", "program": "dft", "known_error": "In our tests it missed 15 measured gaps of compounds of Tl, Pb or Bi by 0.4 eV on average, mostly too low, and eight refractive indices were 4% too high."}, "notes": ["Each transition is smeared by 0.1 eV, which limits how well an onset is placed.", "The onsets rest on HSE06's gap, which is too narrow in such halides, and leave out excitons, which lower a real edge and so take back part of that error. In our tests on five, that gap lay from 1.5 eV under the measured edge of absorption to 0.3 above it.", "The remaining notes are on the crystal's structure and ground state.", "Nearly all the compounds of At from which the hull is built are copies of like elements' compounds, so a missing competing phase is likelier than usual.", "Spin–orbit coupling, left out unless a result names it, is strong in At. In our r²SCAN tests it raised four astatides' formation energies by 0.2 eV per At atom, lowered KAtF₄'s by as much, and narrowed the astatides' gaps by up to 0.9 eV.", "The gap in r²SCAN+rVV10 is typically 20 to 30% too narrow, by our tests.", "With spin–orbit coupling a gap in r²SCAN+rVV10 is usually too narrow, so it needn't be nearer the real one than the gap without."], "structure": {"cell": {"a": 14.153, "b": 4.281, "c": 10.486, "beta": 119.34}, "sites": [["Na", "2a", 0, 0, 0], ["Na", "4i", 0.2059, 0, 0.8152], ["Na", "4i", 0.3899, 0, 0.612], ["At", "2c", 0, 0, 0.5], ["Br", "4i", 0.2006, 0, 0.2927], ["Br", "4i", 0.4014, 0, 0.0969]], "relaxed_in": "r²SCAN+rVV10", "starting_structure": "a guess, made by putting other elements into another crystal's structure, with its cell estimated from like compounds, by learned potentials and a fit to DFT's volumes"}, "values": {"refractive_index_at_long_wavelengths": 1.77, "electronic_permittivity": 3.13, "refractive_index_at_589_nm": 1.81, "birefringence_at_long_wavelengths": 0.006, "birefringence_at_589_nm": 0.008, "abbe_number": 25, "onset_of_direct_absorption_at_1_per_μm_eV": 3.68, "onset_above_band_gap_eV": 0.33, "onset_of_direct_absorption_at_10_per_μm_eV": 5.4, "direct_absorption_at_589_nm_per_μm": 0, "efficiency_of_an_ideal_solar_cell_0.5_μm_thick_by_direct_absorption_percent": 1.1}, "ground_state": {"method": "r²SCAN+rVV10", "program": "dft", "energy_above_hull_meV_per_atom": 17, "magnetic_order": "none"}, "notes_on_the_results": {"notes": ["Every transition is moved up by 0.28 eV, which without the coupling would make the least direct gap 3.86 eV, as in HSE06. The coupling narrows r²SCAN's least direct gap by 0.51 eV, to 3.07 eV, which the shift makes 3.35 eV. It narrows r²SCAN's band gap by 0.50 eV, and the same change turns the 3.85 eV in HSE06 into 3.35 eV.", "Direct absorption that is under 1 per μm, but can still matter in a thick piece, begins at the least direct gap of 3.35 eV.", "Some polarisation reaches 1 per μm at 3.42 eV, and at 4.06 eV all of them do, a spread of 0.64 eV. The first polarisation lies along b and the last at 17° from a, 90° apart. In between, the strongest absorption falls back to 1.4 per μm, at 3.60 eV.", "Up to 10 eV, the mean ε₂, smoothed by 0.1 eV, has a peak of 5.0 at 8.3 eV.", "Without the coupling, by the same functional and shift, absorption would reach 1 per μm at 4.25 eV, which is 0.40 eV above its band gap of 3.85 eV; the spread between polarisations would be 0.77 eV; the index at 589 nm would be 1.80; the Abbe number would be 28.4; a film's efficiency would be 0.0%."]}, "run_times": {"this_property": ["r²SCAN single point, 2 runs (10 atoms): 8 s (36 k-points) and 19 s (144 k-points) on 4 vCPUs (Intel Xeon).", "r²SCAN single point with band energies (10 atoms, 36 k-points, bands at 87 k-points): 10 s on 16 vCPUs (Intel Xeon).", "r²SCAN single point with band energies (10 atoms, 36 k-points, bands at 21 k-points): 12 s on 4 vCPUs (Intel Xeon).", "HSE06 single point with band energies (10 atoms, 24 k-points, bands at 2 k-points): 23 s on 16 vCPUs (Intel Xeon).", "r²SCAN+SOC single point with band energies (10 atoms, 36 k-points, with a search for the band edges over many further k-points): 1.9 min on 16 vCPUs (Intel Xeon).", "r²SCAN+SOC single point with independent-particle optics (10 atoms, 54 k-points, 1,458-point k-mesh for the optics, 100 empty bands): 37 min on 16 vCPUs (Intel Xeon).", "r²SCAN single point with independent-particle optics (10 atoms, 54 k-points, 1,458-point k-mesh for the optics, 50 empty bands): 2.9 min on 16 vCPUs (Intel Xeon).", "r²SCAN single point with independent-particle optics (10 atoms, 81 k-points, 50 empty bands, k·p interpolation between the k-points): 12 min on 4 vCPUs (Intel Xeon).", "Together these used 12 vCPU-hours."]}}